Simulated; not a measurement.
{"film": "Ru", "face": "Ru(0001)", "precursor": "RuOF4", "co_reactants": ["SiH4"], "about": "A calculated cycle of thermal atomic layer deposition (ALD), in growth on one face of the film itself, so it says nothing of nucleation on another material. Its values are calculated, and use a measurement only where they say so. The precursor and the process may never have been tried, and volatility wasn't calculated. * marks an adsorbed species, (g) a gas and (s) a solid. Formulas show which atoms are joined, and no multiple bonds.", "caveat": "In rev-vdW-DF2's tests of this slab with Cl, CO and an adatom, a finer k-mesh than the energies' moved an energy of adsorption by up to 0.01 eV (0.5%), a wider cell (where the site was the same) by 0.01 eV (0.6%), and more held layers by 0.07 eV (3.3%), where the percentages are of those energies' mean size.", "series": ["Thermal ALD on Ru(0001) with SiH4, in which the metal's precursor changes", "Thermal ALD on Ru(0001) from RuOF4, in which the co-reactant changes", "Thermal ALD from RuOF4 and SiH4, in which the film or its face changes"], "conditions": "RuOF4 at 10 Pa for 2 s, then SiH4 at 100 Pa for 10 s, each followed by 5 s in vacuum.", "method": {"slab": "The slab was cut from the crystal at rev-vdW-DF2's lattice (a = 2.711, c = 4.276 Å), and is 6.4 Å thick, with its lowest 50% of atoms held.", "dft": "Plane-wave PAW DFT in our DFT code. Each adsorbed fragment and each step was calculated alone on a slab about 11 to 14 Å wide. Learned potentials proposed poses and paths, and rev-vdW-DF2 gave the structures and the adsorbates' harmonic vibrations. r²SCAN+rVV10, optB88-vdW and RPBE are single points on those. optB88-vdW is close kin to rev-vdW-DF2, so their agreement shows little. RPBE has no dispersion, and can leave a molecule unbound on those structures, which acts as a false barrier to its landing, so its kinetics means little for bulky precursors.", "network": "The steps were listed by rule: the loss of each ligand, the scissions of small fragments, chosen transfers of H and of ligands, and the ways to volatile products. A step outside that list may be faster. A metal complex or silane that any of our cycles doses is taken only in the pose in which it lands, even where a step makes it on the face. Some have a form that is lower by 0.2 to about 2 eV, so such a step can be far too slow.", "rates": "Harmonic transition-state theory, on the adsorbates' own modes less a saddle's lowest, with those under 50 cm⁻¹ raised to that, and ideal gases with their full entropy. There's no tunnelling, and equivalent paths count once. Diffusion and a molecule's landing in its adsorbed state are assumed to have no barrier. An atom joins or leaves a solid, with no barrier, as a bare adatom. On a flat face a lone one usually lies well above the solid, so the last ligand may leave more easily at a real step or island. A metal atom can also do so with one of the face's O, as at a kink, and in a further run with one halogen. Either can give etching, which may or may not be real. Where DFT's layers of a compound film's own elements, or of Al or Zn, gather into islands, atoms also pass straight between those and the solids, which can speed etching as well as growth, though a step's values are a lone adatom's. Other atoms first have to leave theirs.", "simulation": "Our own mean-field rate equations, with 15 sites a nm² and nothing fitted to measurements, ran from the clean face for up to 100 cycles. Residues can go on building up for thousands, so even a growth that isn't marked as still changing may later fall, or stop. By-products never return, one with a metal, Si or B but no C or H leaves no faster than its vapour pressure in that functional allows (where it isn't also a reactant, and the calculated solids and 100 Pa of O2 can make it up; RPBE's is often many powers of ten above the others', and can give false etching), and the face keeps its structure. In a cycle, residues stay on top and block the face, and a solid that their chemical potentials favour is only noted. The precursor was also run by itself, on the steps that all its cycles on this face share, and once more with its metal's carbides, nitrides, oxides and phosphides free to grow and one atomic layer of the film within reach. Any carbon of its own can also become graphite, with no barrier, in a third such run, and in no other. In those three its own O, and its N except on a nitride, are crowded as its other fragments are. No other solid has a surface of its own, so the model can miss the growth of an oxide that ends a real window. The cycles ended sooner only where they repeated exactly, or were very slow to integrate. Any others are marked as still changing if their deposit varied by over 5% plus 0.005 atoms a nm² in the last 30, unless they swing. A swing's mean can depend on the time steps. Si or B that nothing takes up stays adsorbed, so its dose limits itself by assumption. Bare foreign adatoms that are under 1e-20 a site name no solid, unless the face also holds islands of them, or bare carbon chains. A gas whose solids weren't calculated is assumed to have another halide's vapour pressure: RuF3 takes RhF3's, RuF4 takes RhF4's, RuOF3 takes MoOF3's, RuOF2 takes MoOF2's and RuOF takes MoOF's. In rev-vdW-DF2 at 300 °C, 37 pairs of one metal's like chlorides, bromides and iodides, of which at least one was under 100 Pa, differed by a mean 0.8 powers of ten (6% of the free energy of vaporisation), and Mo's and Rh's fluorides by up to 4.", "crowding": "A fragment's binding weakens as in DFT's layers of it, or of one with the same two or more atoms other than H, and steeply beyond the densest, which a small cell can make too sharp for a large ligand. Any other, and NH3, is raised by the layer's spreading pressure times its van der Waals footprint, and if it's volatile by at most its binding. Any attraction in DFT's layers is left out, unless single atoms gather into islands. A gas with a calculated vapour pressure counts as volatile above 1e-4 Pa, a sharp switch that can itself start or stop the growth. Only this cycle's own layers lend their curves, so another cycle on this face may crowd the same fragment differently. A molecule that may lie on top of the layer takes almost no room, so one that evaporates slowly can pile up past a layer. A metal complex's saddle is raised as its reactants are, and any other by the mean of its two sides. There are no hydrogen bonds between unlike species, so NH3 and H2O are hindered too much. In 5678 of our rev-vdW-DF2 calculations of a fragment or a saddle in a layer of another, made after this rule was chosen, the mean rise was 0.52 eV, and 0.80 eV by this rule, whose mean error was 0.50 eV (77% of the rises' mean size). 40% of those layers were of O, CO, Cl or F, and 75% on pure metals. A full layer can jam, since a step's products need their whole size in it, which can give a false lack of growth. Growth can be very sensitive to those sizes: making one residue 7% smaller cut one cycle's a hundredfold, and giving fragments that differ only in H their own sizes, in place of one, moved some onsets by over 200 K, in several functionals alike. The model also assumes that H crowds only H, that bare metal atoms crowd only each other, that a co-reactant's own O, N, halogen, Si, B, Al or Zn species crowd only each other (but for O beside a halide or oxide precursor), and that all the rest crowd each other. In DFT's layers those groups do crowd each other. The assumption stands in for a real layer's defects and for reactions on top of it, so the groups' amounts can add up to more than a real face holds. One further run has a single group."}, "checks_against_measurements": ["This model missed our pass mark against published processes (70% of each outcome right, and temperatures within 50 K, better than guessing their median and 75% in order). So did an earlier version, whose cases guided its changes. It ran at its own doses, on flat faces, and is fitted to no case, but wasn't built blind to any. Growth counted, self-limited or not, at any temperature that the paper tried, unless one foreign solid stayed favoured. The figures are rev-vdW-DF2's. Its new cases are too few for a pass. Of 6 processes that grew the metal, it grew it in 3, but all of those are just old cases with one more dose. In 6 that grew an oxide or a nitride, it grew no metal, but nothing else either. For 7 precursors, its temperatures of decomposition were a mean 219 K from the published ones (42% of the absolute temperature; +162 K with its sign), or 120 K (23%; +40 K) if their carbon can become graphite, against 85 K for guessing their median. Many of the published ones are only upper bounds, and one is disputed. On the old cases, which are no test of the changes, it grew the metal in 19 of the 24 that did (RPBE in 4, and rev-vdW-DF2 in 2 if every adsorbate crowds every other), and wrongly in 3 of the 11 that didn't. It was off by 78 K (16%; +58 K) in 18 lowest reported temperatures of growth, against 47 K for guessing, and by 267 K (50%; +255 K) in 8 of decomposition, or 126 K (24%; +37 K) with graphite, against 86 K. Temperatures outside 50 to 650 °C count as those ends, and without graphite 9 of the 15 precursors didn't decompose below 650 °C. Most of the processes that grew the metal burn the ligands of Ru, Rh or Ir, and none confirms the model's growth from a chloride, or of a silicide or an aluminide.", "Against the tabulated enthalpies of 26 whole reactions of 12 precursors (halides, carbonyls and RuO₄), for each molecule of precursor, the mean absolute error was 1.57 eV (47% of the mean size) in rev-vdW-DF2, 1.59 (47%) in r²SCAN+rVV10, 1.94 (57%) in optB88-vdW and 1.76 (52%) in RPBE. Every one was too far uphill in every method, so the methods' spread doesn't show this error. VASP repeated three of them in all but RPBE, and was a further 0.05 to 0.36 eV uphill (2% to 13% of the error). In rev-vdW-DF2, 93 differences between them of over 0.3 eV (5.1 on average) were 15% off, and 95% had the right sign. So rev-vdW-DF2 missed our pass mark (0.5 eV and 15%). For 3 that burn two precursors' ligands, the mean absolute error was 5.53 eV (8.9% of the mean size) in rev-vdW-DF2, 4.46 (7.1%) in r²SCAN+rVV10, 5.67 (9.1%) in optB88-vdW and 4.88 (7.8%) in RPBE. So rev-vdW-DF2 missed our pass mark (the same).", "Against 15 barriers of small molecules on Ru, Rh, Ir and NiAl, derived from measurements (three are those of functionals that match molecular beams, one of them RPBE), the mean absolute error was 0.41 eV (46% of the mean size) in rev-vdW-DF2, 0.50 (55%) in r²SCAN+rVV10, 0.35 (39%) in optB88-vdW and 0.16 (18%) in RPBE. On average rev-vdW-DF2 put the 7 from the gas 0.56 eV (77%) too low, the 5 splittings on the surface 0.29 eV (31%) too low and the 3 recombinations 0.28 eV (22%) too high. In rev-vdW-DF2, 29 differences between them of over 0.2 eV (0.87 on average) were 58% off, and 86% had the right sign. So rev-vdW-DF2 missed our pass mark (0.2 eV and 25%, with differences under 50% off and 85% right in sign). RPBE met it. Trends between faces are barely tested. No measured case had a halogen, a precursor or a large ligand, or was on Mo or a silicide.", "Against 9 binding energies of H, O and small molecules on Ru, Rh and Ir, derived from measurements, the mean absolute error was 0.33 eV (29% of the mean size) in rev-vdW-DF2, 0.49 (43%) in r²SCAN+rVV10, 0.33 (29%) in optB88-vdW and 0.29 (25%) in RPBE. In rev-vdW-DF2, all of them were too strong. RPBE's error is mostly that of NH₃ and two alkanes, which it binds too weakly or not at all. In rev-vdW-DF2, 7 differences between them of over 0.2 eV (0.61 on average) were 25% off, and 100% had the right sign. So rev-vdW-DF2 missed our pass mark (0.2 eV and 25%, with differences under 50% off and 85% right in sign). Trends between faces are barely tested. No measured case had a halogen, a precursor or a large ligand, or was on Mo or a compound."], "this_network": {"fragments": 44, "steps": {"with a saddle": 50, "with no saddle on their lowest proposed path": 7, "with an estimated top": 5, "dropped, since a fragment of theirs falls apart by itself": 3, "left out for want of a value": 1}, "layers": 8, "left_out": ["RuOF4* + H* → RuOF3* + HF*"]}, "how_steps_are_given": "All are for the bare face, and count from reactants that lie apart, so crowding changes them. A rate is the constant times each reactant's coverage, and a landing's is for one site at its dose's pressure. The bonds and the prefactor are rev-vdW-DF2's, and the prefactor goes with the electronic barrier at 300 °C. The lists of fastest steps rank only scissions, chosen transfers and desorption, and not additions or most other reverse steps, which may be faster.", "cycle": {"simulation": "rev-vdW-DF2's at 425 °C", "outcome": "self-limited growth, with solid RuO2 favoured", "its last cycle's balance for each Ru atom, to two figures, without traces but with side reactions, which an endless supply of gas can make huge": "6.2 RuOF4(g) + 3.3 SiH4(g) → Ru(s) + 0.51 RuF4(g) + 4.2 RuOF3(g) + 0.45 RuO4(g) + 1.7 SiF4(g) + 1.5 SiF2(g) + 0.062 SiH3OH(g) + 6.3 H2(g) + 0.23 HF(g)", "doubt": "On a real face they may stay, or react in another way.", "route": "One closed route along that cycle's net flows, for one unit of Ru. Others run beside it, so its net reaction needn't be the balance.", "net": {"reaction": "4/3 RuOF4(g) + 4/3 SiH4(g) → Ru(s) + 1/3 RuO4(g) + 4/3 SiF4(g) + 8/3 H2(g)", "electronic energy, and free energy at 200, 300 and 400 °C with each gas at 1 bar, in eV": {"rev-vdW-DF2": [-11.03, -11.79, -11.93, -12.09], "r²SCAN+rVV10": [-11.48, -12.24, -12.39, -12.54], "optB88-vdW": [-10.93, -11.69, -11.84, -11.99], "RPBE": [-10.3, -11.06, -11.2, -11.35]}, "agreement": "The functionals agree on the sign at 300 °C, where they differ by up to 1.19 eV, or 10% of its mean size.", "by_other_methods": {"about": "Enthalpy at 298 K, partly from measurement. The gases and the solid's free atoms are in each method, in Gaussians, with rev-vdW-DF2's vibrations. It has no spin–orbit coupling, whose lowering of a heavy atom would put deposition further downhill. No rate or simulation uses it. Against the tabulated enthalpies of 12 reductions of gaseous halides and oxides by H₂, the mean absolute error was 0.46 eV (20% of the mean size) in ωB97M-V, 0.55 (23%) in ωB97M(2) and 0.35 (15%) in CCSD(T). So ωB97M-V missed our pass mark (0.5 eV and 15%). On the 26 reactions by which the slabs' methods were checked, the mean absolute error was 0.72 eV (21% of the mean size) in ωB97M-V, 0.85 (25%) in ωB97M(2) and 0.32 (9.4%) in CCSD(T). On the 3 that burn ligands, the mean absolute error was 1.68 eV (2.7% of the mean size) in ωB97M-V, 1.68 (2.7%) in ωB97M(2) and 0.32 (2.1%) in CCSD(T) (on the 1 that gave a value). No scored case had Rh or Ir.", "enthalpy_at_25_°C_eV": {"CCSD(T)": -13.31, "ωB97M-V": -12.7, "ωB97M(2)": -12.27}}}, "doses": [{"dose": "RuOF4", "sum": "4/3 RuOF4(g) + 4/3 Si* → Ru(s) + 1/3 RuO4(g) + 4/3 SiF4(g)", "steps": [{"step": "RuOF4(g) → RuOF4*", "times": "4/3", "rev-vdW-DF2": [-4.61, 0.0, 3.8, 3.7, 3.7], "r²SCAN+rVV10": [-5.4, 0.0, 3.8, 3.7, 3.7], "optB88-vdW": [-4.69, 0.0, 3.8, 3.7, 3.7], "RPBE": [-2.98, 0.0, 3.8, 3.7, 3.7]}, {"step": "RuOF4* + Si* → RuOF3* + SiF*", "times": "4/3", "rev-vdW-DF2": [-1.67, 0.42, 9.0, 9.8, 10.3], "r²SCAN+rVV10": [-1.67, 0.54, 7.7, 8.7, 9.4], "optB88-vdW": [-1.67, 0.41, 9.1, 9.8, 10.4], "RPBE": [-2.03, 0.41, 9.1, 9.8, 10.4], "bonds_at_the_saddle": "Ru–F 2.37 Å, F–Si 2.14 Å", "log10_prefactor": 13.5}, {"step": "RuOF3* → RuOF2* + F*", "times": "4/3", "rev-vdW-DF2": [-0.27, 0.34, 9.0, 9.6, 10.0], "r²SCAN+rVV10": [-0.17, 0.49, 7.4, 8.3, 8.9], "optB88-vdW": [-0.21, 0.37, 8.7, 9.4, 9.8], "RPBE": [-0.17, 0.45, 7.8, 8.6, 9.2], "bonds_at_the_saddle": "Ru–F 2.12 Å", "log10_prefactor": 12.6}, {"step": "RuOF2* → RuOF* + F*", "times": "4/3", "rev-vdW-DF2": [-0.18, 0.21, 10.9, 11.3, 11.6], "r²SCAN+rVV10": [-0.16, 0.29, 10.1, 10.6, 11.0], "optB88-vdW": [-0.19, 0.21, 11.0, 11.4, 11.6], "RPBE": [-0.27, 0.13, 11.8, 12.0, 12.2], "bonds_at_the_saddle": "Ru–F 2.99 Å", "log10_prefactor": 13.2}, {"step": "RuOF* → RuO* + F*", "times": "4/3", "rev-vdW-DF2": [0.42, 0.83, 4.0, 5.5, 6.6], "r²SCAN+rVV10": [0.41, 0.77, 4.6, 6.0, 7.0], "optB88-vdW": [0.41, 0.82, 4.1, 5.6, 6.7], "RPBE": [0.38, 0.98, 2.4, 4.2, 5.5], "bonds_at_the_saddle": "Ru–F 3.05 Å", "log10_prefactor": 12.8}, {"step": "SiF* + F* → SiF2*", "times": "4/3", "rev-vdW-DF2": [-0.57, 0.42, 8.4, 9.2, 9.7], "r²SCAN+rVV10": [-0.52, 0.55, 7.0, 8.0, 8.7], "optB88-vdW": [-0.61, 0.4, 8.6, 9.3, 9.9], "RPBE": [-0.71, 0.38, 8.8, 9.5, 10.0], "bonds_at_the_saddle": "F–Si 2.48 Å", "log10_prefactor": 12.8}, {"step": "SiF2* + F* → SiF3*", "times": "4/3", "rev-vdW-DF2": [-0.71, 0.38, 8.5, 9.2, 9.7], "r²SCAN+rVV10": [-0.77, 0.4, 8.3, 9.1, 9.6], "optB88-vdW": [-0.75, 0.37, 8.7, 9.4, 9.8], "RPBE": [-0.73, 0.38, 8.5, 9.3, 9.8], "bonds_at_the_saddle": "Si–F 2.45 Å", "log10_prefactor": 12.6}, {"step": "SiF3* + F* → SiF4*", "times": "4/3", "note": "Its top is the highest of several saddles.", "rev-vdW-DF2": [-0.02, 0.61, 5.7, 6.9, 7.7], "r²SCAN+rVV10": [0.14, 0.67, 5.1, 6.4, 7.3], "optB88-vdW": [-0.09, 0.58, 6.1, 7.2, 8.0], "RPBE": [-0.51, 0.5, 6.9, 7.8, 8.5], "bonds_at_the_saddle": "Si–F 1.67 Å", "log10_prefactor": 12.3}, {"step": "SiF4* → SiF4(g)", "times": "4/3", "rev-vdW-DF2": [0.21, 0.21, 13.0, 13.1, 13.1], "r²SCAN+rVV10": [0.33, 0.33, 11.7, 12.1, 12.4], "optB88-vdW": [0.3, 0.3, 12.2, 12.5, 12.7], "RPBE": [-0.13, 0.0, 13.0, 13.1, 13.1], "log10_prefactor": 14.9}, {"step": "RuO* → Ru(s) + O*, as at a kink, with no saddle by assumption", "reaction_energy_eV": {"rev-vdW-DF2": -1.85, "r²SCAN+rVV10": -2.03, "optB88-vdW": -1.77, "RPBE": -1.39}}, {"step": "RuO* + O* → RuO2*", "times": "1/3", "rev-vdW-DF2": [0.41, 0.62, 5.8, 6.9, 7.7], "r²SCAN+rVV10": [0.41, 0.6, 5.9, 7.0, 7.8], "optB88-vdW": [0.41, 0.61, 5.9, 7.0, 7.8], "RPBE": [0.72, 0.92, 2.5, 4.2, 5.4], "bonds_at_the_saddle": "Ru–O 2.40 Å", "log10_prefactor": 12.3}, {"step": "RuO2* + O* → RuO3*", "times": "1/3", "rev-vdW-DF2": [0.76, 1.1, 1.4, 3.5, 4.9], "r²SCAN+rVV10": [0.84, 1.21, 0.3, 2.6, 4.2], "optB88-vdW": [0.76, 1.1, 1.4, 3.5, 4.9], "RPBE": [0.4, 0.88, 3.8, 5.5, 6.6], "bonds_at_the_saddle": "Ru–O 2.14 Å", "log10_prefactor": 13.2}, {"step": "RuO3* + O* → RuO4*, with no saddle by assumption", "times": "1/3", "note": "Many starts of RuO4* fell apart as they relaxed on the learned potential PET-MAD, so the simulation lets it split and rejoin with no saddle, beside any path that has one. DFT didn't test that.", "reaction_energy_eV": {"rev-vdW-DF2": 1.22, "r²SCAN+rVV10": 1.35, "optB88-vdW": 1.2, "RPBE": 1.35}}, {"step": "RuO4* → RuO4(g)", "times": "1/3", "rev-vdW-DF2": [4.7, 4.7, -33.4, -24.8, -18.8], "r²SCAN+rVV10": [5.44, 5.44, -41.3, -31.3, -24.3], "optB88-vdW": [4.7, 4.7, -33.4, -24.8, -18.8], "RPBE": [2.85, 2.85, -13.8, -8.6, -5.0], "log10_prefactor": 16.5}]}, {"dose": "SiH4", "sum": "4/3 SiH4(g) → 8/3 H2(g) + 4/3 Si*", "steps": [{"step": "SiH4(g) → SiH2* + 2 H*", "times": "4/3", "note": "No minimum was found for SiH4*, whose pieces stand for it.", "rev-vdW-DF2": [-3.37, 0.0, 5.2, 5.1, 5.1], "r²SCAN+rVV10": [-3.84, 0.0, 5.2, 5.1, 5.1], "optB88-vdW": [-3.06, 0.0, 5.2, 5.1, 5.1], "RPBE": [-2.54, 0.0, 5.2, 5.1, 5.1]}, {"step": "SiH2* → SiH* + H*", "times": "4/3", "rev-vdW-DF2": [-0.13, 0.01, 13.0, 13.1, 13.1], "r²SCAN+rVV10": [-0.11, 0.02, 13.0, 13.1, 13.1], "optB88-vdW": [-0.11, 0.02, 13.0, 13.1, 13.1], "RPBE": [-0.09, 0.03, 13.0, 13.1, 13.1], "bonds_at_the_saddle": "Si–H 2.31 Å", "log10_prefactor": 13.2}, {"step": "SiH* → Si* + H*", "times": "4/3", "rev-vdW-DF2": [-0.24, 0.1, 12.5, 12.6, 12.7], "r²SCAN+rVV10": [-0.25, 0.11, 12.4, 12.5, 12.6], "optB88-vdW": [-0.18, 0.14, 12.0, 12.2, 12.4], "RPBE": [-0.11, 0.19, 11.5, 11.8, 12.0], "bonds_at_the_saddle": "Si–H 2.09 Å", "log10_prefactor": 13.5}, {"step": "2 H* → H2*, with no saddle by assumption", "times": "8/3", "note": "Many starts of H2* fell apart as they relaxed on the learned potential PET-MAD, so the simulation lets it split and rejoin with no saddle, beside any path that has one. DFT didn't test that.", "reaction_energy_eV": {"rev-vdW-DF2": 0.71, "r²SCAN+rVV10": 0.77, "optB88-vdW": 0.67, "RPBE": 0.66}}, {"step": "H2* → H2(g)", "times": "8/3", "rev-vdW-DF2": [0.52, 0.52, 9.1, 9.9, 10.5], "r²SCAN+rVV10": [0.69, 0.69, 7.3, 8.5, 9.3], "optB88-vdW": [0.44, 0.44, 9.9, 10.6, 11.1], "RPBE": [0.28, 0.28, 11.6, 12.0, 12.3], "log10_prefactor": 14.5}]}]}, "competing_reactions": {"fastest_steps_of_each_reactant_and_ligand": {"RuOF4*": [{"step": "RuOF4* → RuF4* + O*", "rev-vdW-DF2": [-0.75, 0.06, 12.2, 12.3, 12.3], "r²SCAN+rVV10": [-0.9, 0.02, 12.5, 12.6, 12.6], "optB88-vdW": [-0.83, 0.05, 12.3, 12.4, 12.4], "RPBE": [-0.64, 0.04, 12.3, 12.4, 12.5], "bonds_at_the_saddle": "Ru–O 2.46 Å", "log10_prefactor": 12.8}, {"step": "RuOF4* → RuOF3* + F*", "rev-vdW-DF2": [-0.41, 0.25, 10.8, 11.2, 11.5], "r²SCAN+rVV10": [-0.43, 0.31, 10.1, 10.7, 11.1], "optB88-vdW": [-0.43, 0.24, 10.8, 11.3, 11.6], "RPBE": [-0.56, 0.14, 11.9, 12.2, 12.4], "bonds_at_the_saddle": "Ru–F 2.35 Å", "log10_prefactor": 13.4}, {"step": "RuOF4* + Si* → RuOF3* + SiF*", "values": "as above"}, {"step": "RuOF4* → RuOF4(g)", "rev-vdW-DF2": [4.61, 4.61, -31.1, -22.7, -16.8], "r²SCAN+rVV10": [5.4, 5.4, -39.6, -29.7, -22.7], "optB88-vdW": [4.69, 4.69, -32.0, -23.4, -17.4], "RPBE": [2.98, 2.98, -13.8, -8.4, -4.6], "log10_prefactor": 17.8}]}, "the_precursor_alone": {"about": "One dose and purge of the precursor on the clean face at 400 °C, in rev-vdW-DF2's simulation.", "gases_given_off_less_taken_up_per_nm2": {"RuOF4(g)": -13, "RuF4(g)": 11, "RuOF3(g)": 1.0, "O2(g)": 0.063}, "left_on_each_nm2": {"O*": 12, "F*": 4.1}, "doubt": "For its gases to leave at 400 °C, the model's crowding has to weaken their binding: RuF4's by at least 1.4 eV and RuOF3's by at least 1.8 eV. On a real face they may stay, or react in another way.", "one_of_its_routes": "RuOF4(g) → RuF4(g) + O*", "steps": [{"step": "RuOF4(g) → RuOF4*", "values": "as above"}, {"step": "RuOF4* → RuF4* + O*", "values": "as above"}, {"step": "RuF4* → RuF4(g)", "rev-vdW-DF2": [4.07, 4.07, -24.4, -17.0, -11.8], "r²SCAN+rVV10": [4.28, 4.28, -26.6, -18.8, -13.4], "optB88-vdW": [4.19, 4.19, -25.6, -18.0, -12.7], "RPBE": [2.42, 2.42, -6.8, -2.5, 0.6], "log10_prefactor": 18.8}]}, "by_thermodynamics": {"about": "Each reactant's most favourable overall reaction by itself or with the film, whatever its rate, among the calculated solids and this network's gases, by rev-vdW-DF2's free energy at 300 °C.", "RuOF4": {"reaction": "1/2 Ru(s) + RuOF4(g) → 1/2 RuO2(s) + RuF4(g)", "electronic energy, and free energy at 200, 300 and 400 °C with each gas at 1 bar, in eV": {"rev-vdW-DF2": [0.01, -0.09, -0.11, -0.13], "r²SCAN+rVV10": [-0.68, -0.78, -0.8, -0.82], "optB88-vdW": [-0.16, -0.26, -0.28, -0.3], "RPBE": [0.09, -0.01, -0.03, -0.05]}, "agreement": "The functionals agree on the sign at 300 °C, where they differ by up to 0.77 eV, or 252% of its mean size."}, "SiH4": {"reaction": "Ru(s) + SiH4(g) → RuSi(s) + 2 H2(g)", "electronic energy, and free energy at 200, 300 and 400 °C with each gas at 1 bar, in eV": {"rev-vdW-DF2": [-1.39, -1.91, -2.01, -2.11], "r²SCAN+rVV10": [-1.5, -2.02, -2.12, -2.22], "optB88-vdW": [-1.15, -1.67, -1.76, -1.87], "RPBE": [-1.21, -1.73, -1.83, -1.93]}, "agreement": "The functionals agree on the sign at 300 °C, where they differ by up to 0.36 eV, or 19% of its mean size."}}, "decomposition_in_the_gas": {"method": "Single points in Gaussian bases in our DFT code, on PBE0-D3(BJ) structures, for the single steps that a search with the learned potential OrbMol-v2 found likeliest. Saddles have transition-state theory's rates, and bonds that break without one a ceiling, from rejoining at every collision. The rates are for 10 Pa of the vapour in 100 Pa of N2, and are forward ones alone, so less is lost where the products rejoin. Surfaces, chains and routes of several steps aren't counted, and can be far faster. Against 5 measured rates of silanes' and aluminium alkyls' eliminations at high pressure, the rates were off by a mean factor of 18.1 in ωB97M-V, 19.8 in PBE0-D3(BJ) and 86.0 in r²SCAN-D4. As free-energy barriers, in ωB97M-V, 8 differences between them of over 0.2 eV (0.68 on average) were 29% off, and 100% had the right sign. So ωB97M-V missed our pass mark (tenfold, with differences under 50% off and 85% right in sign). No transition metal's rate was checked, nor the slowing at low pressure. These rates aren't in the simulation.", "RuOF4": {"fastest_at_400_°C": "RuOF4 → RuOF3 + F", "log10 of a ceiling on the calculated channels' forward rate per second at 200, 300 and 400 °C": {"ωB97M-V": [-12.8, -8.1, -4.8], "PBE0-D3(BJ)": [-13.3, -8.5, -5.2], "r²SCAN-D4": [-17.9, -12.1, -8.2], "ωB97M(2)": [-15.1, -9.9, -6.4], "CCSD(T)": [-14.0, -9.0, -5.7]}}, "SiH4": {"fastest_at_400_°C": "SiH4 → SiH2 + H2", "doubts": ["This molecule is one of the check's. At 837 °C and high pressure, ωB97M-V's rate for single molecules is 7.4 times too slow."], "log10 of the calculated channels' forward rate per second at 200, 300 and 400 °C": {"ωB97M-V": [-13.9, -9.4, -6.3], "PBE0-D3(BJ)": [-14.8, -10.2, -6.9], "r²SCAN-D4": [-15.2, -10.5, -7.2], "ωB97M(2)": [-14.9, -10.2, -7.0], "CCSD(T)": [-14.4, -9.8, -6.7]}}}}, "simulated_growth": {"about": "Simulated every 25 °C. Growth is the metal's atoms a nm² in the last cycle, and counts from 0.15. That deposit may then still be changing, by tenfold or more. What one reactant deposits otherwise is named at about that share, and etching is a net loss of the metal. Such rates assume an endless supply of gas. Self-limited growth needn't be saturated, since the cycle may clear the residues that stop a reactant by itself. A window is where growth is self-limited, the metal's share of the deposit is within 9 at.% of the film's, the precursor doesn't go on depositing with its residues, and no foreign solid is named. One is named only if it's favoured at the end of every dose (in unlimited growth, of the precursor's), among the elements and the incomplete set of compounds, nearly all binary, that were calculated. The face also has to hold over one atom a nm² of each of its foreign elements, even if only in whole ligands, so a solid may be favoured within a window too. Of several, the one that gains most for each of its atoms is named, though another may be more stable. Where the cycles swing, and no solid passes that test in all of them, one that passes it in over half of them is named. All four functionals put every checked deposition from a halide, a carbonyl or RuO4 too far uphill, by about half of its enthalpy's mean size, so a lack of growth, or etching, may be false even where they agree.", "doubt": "That rate is an upper bound, and the pressure can be several powers of ten off, so any etching, onset or end of growth there is unsure. At 400 °C in rev-vdW-DF2 the cycles don't settle, but swing, and their mean is given. Such swings need the model's uniform layer, and may not be real.", "rev-vdW-DF2": {"outcomes": {"50 to 400 °C": "no growth of Ru, with solid SiO2 favoured", "425 °C": "self-limited growth, with solid RuO2 favoured", "450 to 650 °C": "self-limited growth"}, "°C": [100, 150, 250, 300, 350, 400], "Ru in a cycle": [0, 0, 0, 0, 0, 0, 0], "Ru from the precursor alone": [0, 0, 0, 0, 0, 0, 0], "where_the_layer_swings_from_cycle_to_cycle_so_that_the_last_ones'_mean_is_given": "350 to 400 °C", "at_400_°C_where_the_cycles_give_no_growth": {"left_on_each_nm2": {"O*": 15, "SiF*": 8.7}}}, "r²SCAN+rVV10": {"°C": [100, 150, 250, 300, 350, 400], "Ru in a cycle": [0, 0, 0, 0, 0, 0], "Ru from the precursor alone": [0, 0, 0, 0, 0, 0, 0], "where_the_layer_swings_from_cycle_to_cycle_so_that_the_last_ones'_mean_is_given": "200 °C", "at_175_°C_where_the_cycles_give_no_growth": {"most_limiting_step": "RuO* → Ru(s) + O*, in the dose and purge of SiH4. Its barrier on the bare face is 0.00 eV. Made ten times faster both ways, it raises the growth a few cycles later from 0.00013 to 0.00021, the most of 8 tried that pile up no residue."}}, "optB88-vdW": {"outcomes": {"50 to 150 °C": "no growth of Ru, with solid SiO2 favoured", "175 °C": "self-limited growth, with solid RuO2 favoured", "200 to 325 °C": "no growth of Ru, with solid SiO2 favoured", "350 °C": "no growth of Ru, with solid RuO2 favoured", "375 to 450 °C": "self-limited growth, with solid RuO2 favoured", "475 to 650 °C": "self-limited growth"}, "°C": [100, 150, 250, 300, 350, 400], "Ru in a cycle": [0, 0, 0, 0, 0, 0.09, 4.0], "Ru from the precursor alone": [0, 0, 0, 0, 0, 0, 0], "where_the_layer_swings_from_cycle_to_cycle_so_that_the_last_ones'_mean_is_given": "175 °C", "at_150_°C_where_the_cycles_give_no_growth": {"left_on_each_nm2": {"SiF*": 9.8, "O*": 3.8, "RuOF*": 3.6, "Si*": 2.4}, "most_limiting_step": "The face is still slowly filling with F, of which the doses remove less than they bring."}}, "RPBE": {"outcomes": {"50 to 275 °C": "no growth of Ru, with solid SiO2 favoured", "300 °C": "no growth of Ru, with solid RuO2 favoured", "325 to 400 °C": "self-limited growth", "425 to 650 °C": "etching"}, "°C": [100, 150, 250, 300, 350, 400], "Ru in a cycle": [0, 0, 0, 0, 0, 1.4, 1.3], "Ru from the precursor alone": [0, 0, 0, 0, 0, -0.017, -1.6], "where_the_layer_swings_from_cycle_to_cycle_so_that_the_last_ones'_mean_is_given": "300 °C", "at_300_°C_where_the_cycles_give_no_growth": {"left_on_each_nm2": {"O*": 14, "Si*": 10, "SiF*": 4.3}}}, "rev-vdW-DF2, if every adsorbate crowds every other": {"50 °C": "no growth of Ru, with solid SiO2 favoured", "75 to 425 °C": "no growth of Ru, with solid RuO2 favoured", "450 to 500 °C": "no growth of Ru", "525 to 550 °C": "self-limited growth, with solid RuO2 favoured", "575 to 600 °C": "self-limited growth, with solid Ru2Si3 favoured", "625 to 650 °C": "no growth of Ru, with solid Ru2Si3 favoured"}, "rev-vdW-DF2, if a metal atom can join or leave the film with one halogen, as at a kink": {"50 to 400 °C": "no growth of Ru, with solid SiO2 favoured", "425 to 500 °C": "self-limited growth, with solid SiO2 favoured", "525 °C": "self-limited growth", "550 to 650 °C": "etching"}}, "one_simulated_cycle": {"about": "Only the largest amounts are given.", "doses": [{"dose": "RuOF4", "gases_given_off_less_taken_up": {"RuOF4(g)": -31, "RuOF3(g)": 21, "SiF4(g)": 8.2, "SiF2(g)": 7.6, "RuF4(g)": 2.5, "RuO4(g)": 2.2, "O2(g)": 0.2}, "left_after_its_purge": {"O*": 14, "F*": 1.6}}, {"dose": "SiH4", "gases_given_off_less_taken_up": {"H2(g)": 31, "SiH4(g)": -16, "HF(g)": 1.1, "SiH3OH(g)": 0.31, "SiF4(g)": 0.13, "H2O(g)": 0.091}, "left_after_its_purge": {"Si*": 16, "O*": 14}}]}, "simulated_window_up_to_400_°C": {"rev-vdW-DF2": "none", "r²SCAN+rVV10": "none", "optB88-vdW": "none", "RPBE": "325 to 400 °C", "agreement": "The functionals disagree on whether there is one.", "rev-vdW-DF2, if every adsorbate crowds every other": "none", "rev-vdW-DF2, if the steps whose tops weren't found have no barrier": "none", "rev-vdW-DF2, if a metal atom can join or leave the film with one halogen, as at a kink": "none", "self-limited growth, without the window's other conditions": {"rev-vdW-DF2": "none", "r²SCAN+rVV10": "200 °C", "optB88-vdW": "175 and 375 to 400 °C", "RPBE": "325 to 400 °C"}}}